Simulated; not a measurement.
{"formula": "Cs3Ag2I2Br3", "space_group": "I4/mmm", "property": "effective masses", "method": {"name": "r²SCAN+rVV10 without spin–orbit coupling or phonons, as the bare bands' conductivity masses, averaged over each edge's carriers at 300 K", "program": "The DFT code and BoltzTraP2 26.3.1", "known_error": "In our tests against HSE06 with spin–orbit coupling, r²SCAN's mean masses were 8% off for the electrons of 12 semiconductors and 13% off for the holes of nine, which were mostly too light."}, "notes": ["A carrier's mass is the harmonic mean over directions.", "The distance to the next band is the least at one k-point, among the states within 0.1 eV of the edge.", "Spin–orbit coupling on its heavy atoms can change the masses markedly.", "Spin–orbit coupling splits a degenerate valence top, and can make the holes' density-of-states mass lighter.", "Values are capped at 50 mₑ. A heavier mass is only rough, and the interpolation's noise can make it far too light.", "Coordinates of k are in the reciprocal axes of the conventional cell.", "The remaining notes are on the crystal's structure and ground state.", "r²SCAN+rVV10 puts Cu's and Ag's filled d levels too high, so such a compound's gap is typically 1 to 2 eV too narrow, and can close."], "structure": {"cell": {"a": 5.485, "c": 28.247}, "sites": [["Cs", "2a", 0, 0, 0], ["Cs", "4e", 0, 0, 0.3643], ["Ag", "4e", 0, 0, 0.2139], ["I", "4d", 0, 0.5, 0.25], ["Br", "2b", 0, 0, 0.5], ["Br", "4e", 0, 0, 0.1209]], "relaxed_in": "r²SCAN+rVV10", "starting_structure": "a calculated one from the Alexandria database"}, "values": {"electron_mass_mₑ": 0.44, "electron_masses_by_direction_mₑ": {"in the ab plane": 0.3, "along c": 10}, "electron_density_of_states_mass_mₑ": 0.68, "effective_density_of_conduction_states_at_300_K_per_cm3": 1.4e+19, "conduction_bottom_at": "zone-boundary point k = (0, 0, 1)", "distance_to_the_next_conduction_band_eV": 0.53, "hole_mass_mₑ": 0.58, "hole_masses_by_direction_mₑ": {"in the ab plane": 0.39, "along c": "over 50"}, "hole_density_of_states_mass_mₑ": 2.2, "effective_density_of_valence_states_at_300_K_per_cm3": 7.9e+19, "valence_top_at": "zone-boundary point k = (0.5, 0.5, 0.5)", "distance_to_the_next_valence_band_eV": 0.0}, "ground_state": {"method": "r²SCAN+rVV10", "program": "dft", "energy_above_hull_meV_per_atom": 68, "magnetic_order": "none"}, "notes_on_the_results": {"notes": ["Holes, whose edge lies at the zone-boundary point k = (0.5, 0.5, 0.5): 0.39 mₑ in the ab plane and over 1700 along c, with a harmonic mean of 0.58. Their density-of-states mass, with all bands and valleys, is 2.15 mₑ. Two bands meet at the edge, to within 5 meV."]}, "run_times": {"this_property": ["r²SCAN+rVV10 single point with band energies, 2 runs (10 atoms, 25 k-points): 14 s (bands at 1 k-point) and 22 s (bands at 21 k-points) on 4 vCPUs (Intel Xeon).", "r²SCAN+rVV10 single point with band energies, 5 runs (10 atoms, 25 k-points): from 16 s (bands at 97 k-points) to 26 s (bands at 320 k-points) on 16 vCPUs (Intel Xeon), summing to 1.8 min.", "BoltzTraP2, band interpolation and Boltzmann transport (10 atoms, 3 bands, 552 irreducible k-points): 5 s on 4 vCPUs (AMD EPYC).", "Together these used 31 vCPU-minutes."]}}